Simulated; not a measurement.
{"formula": "InAlN2", "space_group": "Pmc2_1", "property": "point defect", "of": {"defect": "In on Al's site"}, "method": {"name": "HSE06 supercell at one k-point, with the atoms held where r²SCAN left them after a search in PBEsol, and corrected for its size", "program": "VASP 6.6.1, with our DFT code for the band gap and the permittivities, and pydefect 0.10.1 for the correction", "known_error": "This sort of defect wasn't checked systematically, but donors' levels deeper than 0.1 eV were 0.3 eV from measured ones on average, and anion vacancies' 0.5 eV."}, "notes": ["Charges from +2 to −2 were calculated, in a supercell of 64 atoms whose images lie 10.3 Å apart. There, at one mean-value k-point, away from Γ, VASP relaxed 15 defect structures with PBEsol, and then, with r²SCAN, the best at each charge that the defect held. A relaxation stops, often at its first step in the second functional, once it is predicted to gain under 4 meV more in the first or 8 meV in the second, and that gain is counted. One that runs out of steps may have up to 50 meV left. The size correction (after Kumagai and Oba) uses a static permittivity of 9.6 to 11.0 by axis.", "VASP then ran HSE06 on one of the defect's structures and on the perfect cell, with the atoms held. Those are the states that were stable in r²SCAN or might become so, and the hybrid hasn't tested any other charge. The valence-band top is the perfect cell's highest level, moved by r²SCAN's step from its k-point to the true top, and the gap of 2.5 eV is HSE06's by our DFT code.", "An electron that might trap itself beside it wasn't sought. Only the nearest neighbours are listed, so longer bonds may be left out.", "The remaining notes are on the crystal's structure and ground state.", "The gap in r²SCAN is typically 20 to 30% too narrow, by our tests."], "caution": "Some of these results are doubtful; see the notes after them.", "values": {"host_band_gap_eV": 2.5, "stable_charges": [0], "transition_levels": []}, "structure": {"cell": {"a": 3.294, "b": 5.771, "c": 5.372}, "sites": [["In", "2a", 0, 0.176, 0], ["Al", "2b", 0.5, 0.3394, 0.4984], ["N", "2a", 0, 0.1893, 0.5937], ["N", "2b", 0.5, 0.3659, 0.1484]], "relaxed_in": "r²SCAN", "starting_structure": "an ordered model of a disordered alloy, made by putting other elements into a structure from the Materials Project or the Crystallography Open Database and relaxing it with the learned potential PET-OMat"}, "ground_state": {"method": "r²SCAN", "program": "our DFT code", "energy_above_hull_meV_per_atom": 39, "magnetic_order": "none"}, "notes_on_the_results": {"notes": ["The defect is neutral at every Fermi level, with no level found in the gap. No positive state was found to be stable in the gap. No negative state was found to be stable in the gap.", "Counting from the valence-band top, the study from r²SCAN's energies, in the same gap, has no level in the gap.", "At a charge of 0, it has 4 N at 2.10 to 2.14 Å, where Al had 4 N at 1.88 to 1.93 Å.", "HSE06 often makes so wide a gap too narrow, by a few tenths of an eV or, in the widest, by over 2 eV, so levels may lie further from one edge or both than is given, and one just inside the true gap may be missed.", "The remaining notes are on the crystal's structure and ground state.", "Another structure of this formula, one from the Materials Project in space group Pna2_1, lies 26 meV per atom below the crystal."]}, "run_times": {"this_property": ["Our DFT code, r²SCAN single point (8 atoms, 90 k-points): 6 s on 4 vCPUs (AMD EPYC).", "Our DFT code, HSE06 single point with band energies (8 atoms, 108 k-points, bands at 2 k-points): 31 s on 16 vCPUs (AMD EPYC).", "Our DFT code, r²SCAN single point with band energies (8 atoms, 250 k-points, bands at 4 k-points): 8 s on 4 vCPUs (AMD EPYC).", "Our DFT code, r²SCAN DFPT Γ-point phonons, permittivity and Born charges with their ground state (8 atoms, 144 k-points, further k-points of its own for the field's response): 22 s on 16 vCPUs (AMD EPYC).", "pydefect, finite-size charge corrections, 17 runs: 2 to 3 s each on 4 vCPUs (AMD EPYC), summing to 40 s.", "Its runs, timed or not, include those on the perfect crystal, and the semilocal search for the defect's structures."]}}